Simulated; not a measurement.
{"formula": "CsDyMo2O8", "space_group": "P2/c", "property": "refractive index and optical absorption", "method": {"name": "r²SCAN by independent particles, moved to HSE06's gap, without excitons, local fields, phonons or spin–orbit coupling", "program": "our DFT code"}, "notes": ["The 4f electrons of Dy are held in the core, so every transition from or to them is missing, and the real crystal can absorb light below these onsets.", "The onsets share the error of HSE06's gap. In our tests on 35 oxides of early transition metals to which it gave over 4 eV, HSE06's gap was always wider than the measured one, mostly an edge of absorption, by 1.0 eV on average.", "The remaining notes are on the crystal's structure and ground state.", "Dy is calculated as trivalent, with its 4f electrons held in the core, so their moment and levels are left out. Its PAW file is pslibrary's, regenerated with an added f projector that was set by agreement with VASP.", "The gap in r²SCAN is usually too narrow, but the 4f levels that are left out, above all Pr's and Tb's, can really lie inside a wide gap, and make the real one narrower still."], "values": {"refractive_index_at_long_wavelengths": 1.97, "electronic_permittivity": 3.86, "refractive_index_at_589_nm": 2.01, "refractive_index_at_589_nm_by_polarisation": {"at 12° from c": 1.99, "along b": 2.02, "at 15° from a": 2.02}, "birefringence_at_long_wavelengths": 0.027, "birefringence_at_589_nm": 0.026, "abbe_number": 30, "onset_of_direct_absorption_at_1_per_μm_eV": 5.27, "onset_above_band_gap_eV": 0.26, "onset_of_direct_absorption_at_10_per_μm_eV": 5.46, "direct_absorption_at_589_nm_per_μm": 0, "efficiency_of_an_ideal_solar_cell_0.5_μm_thick_by_direct_absorption_percent": 0.0}, "structure": {"cell": {"a": 9.664, "b": 5.029, "c": 7.977, "beta": 93.07}, "sites": [["Cs", "2e", 0, 0.062, 0.25], ["Dy", "2f", 0.5, 0.9987, 0.25], ["Mo", "4g", 0.3066, 0.479, 0.4871], ["O", "4g", 0.1423, 0.3879, 0.9741], ["O", "4g", 0.3162, 0.2596, 0.3132], ["O", "4g", 0.3161, 0.2635, 0.6639], ["O", "4g", 0.4343, 0.2494, 0.9958]], "relaxed_in": "r²SCAN", "starting_structure": "a calculated one from the Materials Project"}, "ground_state": {"method": "r²SCAN", "program": "our DFT code", "energy_above_hull_meV_per_atom": 0, "magnetic_order_without_4f_moments": "none"}, "notes_on_the_results": {"notes": ["Every transition is moved up by 1.05 eV, which makes the least direct gap 5.01 eV, as in HSE06. That is also its band gap.", "The transition across r²SCAN's least direct gap, at Γ, is forbidden or nearly so: its Kane energy 2|p|²/m is under 0.01 eV. The first transition at that point whose mean Kane energy is 1 eV or more lies 0.55 eV higher.", "Some polarisation reaches 1 per μm at 5.20 eV, and at 5.35 eV all of them do, a spread of 0.16 eV. The first polarisation lies along b and the last at 23° from a, 90° apart.", "Up to 12 eV, the mean ε₂, smoothed, has peaks of 6.4 at 6.1 eV and 6.1 at 9.1 eV."], "on_the_method": {"known_error": "We have no test with 4f electrons held in the core, and in our tests on 54 other crystals with direct gaps over 1.2 eV, it missed the refractive index measured below the gap by 3% on average."}}, "run_times": {"this_property": ["Our DFT code, HSE06 single point with band energies (24 atoms, 18 k-points, bands at 7 k-points): 2.8 min on 16 vCPUs (AMD EPYC).", "Our DFT code, r²SCAN single point with independent-particle optics, 2 runs (24 atoms, 48 k-points): 35 s (1 k-point for the optics, 74 empty bands) and 10 min (110 empty bands) on 4 vCPUs (AMD EPYC).", "Together these used 88 vCPU-minutes."]}}